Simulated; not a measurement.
{"formula": "Sr2LaPt", "space_group": "P4/nmm", "property": "electric field gradients and quadrupole couplings", "method": {"name": "r²SCAN", "program": "our DFT code", "known_error": "In our tests on 74 crystals, 83 quadrupole couplings of various elements lay typically 10% from the measured ones, and within 25% four times in five, though small ones can be far off."}, "notes": ["The gradients are for atoms at rest. Vzz is the tensor's principal value of largest size. A coupling is the size of eQVzz/h, for the isotope's tabulated quadrupole moment Q (Stone, IAEA, INDC(NDS)-0833, 2021). A site's number counts its element's sites in the structure's order. The gradients are calculated with harder PAW data than usual, which can change the gradients at elements other than Pt by about a tenth.", "Spin–orbit coupling is left out, which can move the gradients at and beside Pt. In our tests it moved some heavy elements' by next to nothing, and Bi's in Bi₂Se₃ by over half.", "The gradient at Pt is what is left of large parts that cancel. In our repeats of gradients over 0.3 × 10²¹ V/m² that passed our other checks, our DFT code's and VASP's sizes differed by over a quarter at 3 of 36 sites of Pd and 12 of 55 of Pt."], "caution": "Some of these results are doubtful; see the notes after them.", "values": {"sites": {"Sr1": {"Vzz_1e21_V_per_m2": -0.37, "asymmetry": 0.0, "isotope": "87Sr", "quadrupole_coupling_size_MHz": 2.75, "highest_NQR_line_MHz": 0.459}, "Sr2": {"Vzz_1e21_V_per_m2": -4.2, "asymmetry": 0.0, "isotope": "87Sr", "quadrupole_coupling_size_MHz": 31.0, "highest_NQR_line_MHz": 5.16}, "La": {"Vzz_1e21_V_per_m2": 4.87, "asymmetry": 0.0, "isotope": "139La", "quadrupole_coupling_size_MHz": 24.3, "highest_NQR_line_MHz": 5.2}}}, "structure": {"origin_choice": 2, "cell": {"a": 4.224, "c": 18.621}, "sites": [["Sr", "2c", 0.25, 0.25, 0.0845], ["Sr", "2c", 0.25, 0.25, 0.7454], ["La", "2c", 0.25, 0.25, 0.4244], ["Pt", "2c", 0.25, 0.25, 0.5837]], "relaxed_in": "r²SCAN", "starting_structure": "a calculated one from the Alexandria database"}, "ground_state": {"method": "r²SCAN", "program": "our DFT code", "energy_above_hull_meV_per_atom": 10, "magnetic_order": "none"}, "notes_on_the_results": {"notes": ["By Löwdin's projections, Pt's d orbitals hold 9.05 electrons, and dxy + dx²−y² − (dxz + dyz)/2 − dz² is −0.02, with z along the axis of Vzz. These counts move charge from anions to cations, so they compare only between sites with like neighbours, and to about 0.03 electron. A positive imbalance makes Vzz more positive, but uneven p orbitals, which aren't counted, often outweigh it.", "At Sr1, Sr2 and La, a coarser mesh of k-points may change the gradient by up to a quarter, or by 0.04 × 10²¹ V/m² where it is small."]}, "run_times": {"this_property": ["Our DFT code, r²SCAN single point with electric field gradients (8 atoms, 1,176 k-points, 800 eV cutoff): 44 s on 16 vCPUs (AMD EPYC).", "Our DFT code, r²SCAN single point with electric field gradients (8 atoms, 576 k-points, 800 eV cutoff): 95 s on 4 vCPUs (AMD EPYC).", "Our DFT code, r²SCAN single point (8 atoms, 288 k-points): 45 s on 4 vCPUs (AMD EPYC).", "Together these used 21 vCPU-minutes."]}}